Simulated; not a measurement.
{"formula": "Ba6PS4", "space_group": "Cmcm", "property": "orbital make-up of the electronic states", "method": {"name": "r²SCAN+rVV10, with Löwdin's projections of the states", "program": "our DFT code", "known_error": "In our tests on 61 crystals, our DFT code and VASP agreed within 0.05 eV on a centre and 1 point on a share nine times in ten, but another choice of orbitals often changes a share by 10 to 60% of itself, and typically moves a centre by 0.1 eV, or by 0.3 for an early metal's d and 0.7 for a metal's p."}, "notes": ["Our DFT code projects the states on free atoms' orbitals, made orthogonal by Löwdin's method, and our own script averages over energy, so counts and shares are approximate.", "A shell's centre is the mean energy of the middle 80% of its filled states, over all its element's atoms, and its marks are the means around their 10% and 90% points. Its count includes its share of the bonds, so a formally empty shell has one too.", "Energies are from the Fermi level, and states are counted down to −17 eV. A shell may have gaps between its marks, so its centre is a mean and needn't be a level. Weight in a distant band can pull a mark far out, and the centre too.", "Densities of states are of both spins, and are converged to about 5%, except beside narrow peaks and in dips. Those at the Fermi level are averaged over about 0.1 eV, so beside a steep edge they take in its tail.", "The rest of the states lies in shells that aren't named, such as most elements' outer s, or in no orbital, as between the atoms. Most metals' empty p shells aren't projected on, so their neighbours' counts and shares take in part of that weight.", "The empty d shell of Ba is projected on for the shares, and not for the counts.", "The d shell of Ba is wide enough to take in part of the neighbours' states, so its weight at the Fermi level can be too high.", "These states are calculated without spin–orbit coupling, which would split Ba 5p.", "The remaining notes are on the crystal's structure and ground state.", "r²SCAN+rVV10 can give a metal moments that are too large, or that the real one lacks, and can choose the wrong order."], "caution": "The crystal's structure or ground state is in some doubt; see the notes after the results.", "values": {"filled_shells": {"Ba 5p": {"electrons_per_atom": 6.0, "centre_eV": -14.24, "lower_mark_eV": -14.9, "upper_mark_eV": -13.3}, "P 3p": {"electrons_per_atom": 4.9, "centre_eV": -1.83, "lower_mark_eV": -2.2, "upper_mark_eV": -1.5}, "S 3p": {"electrons_per_atom": 5.5, "centre_eV": -3.57, "lower_mark_eV": -4.2, "upper_mark_eV": -3.1}}, "states_at_the_fermi_level_per_eV_per_atom": 0.2, "mean_states_per_eV_per_atom_in_ranges_from_the_fermi_level": {"−1.5 to 0 eV": 0.09, "−0.3 to 0 eV": 0.3, "0 to 0.3 eV": 0.24, "0 to 1.5 eV": 0.51}, "shares_at_the_fermi_level_percent": {"Ba 5d": 79, "S 3p": 3, "P 3p": 3, "the rest": 16}, "states_at_the_fermi_level_per_eV_per_atom_of_its_element": {"Ba 5d": 0.29, "P 3p": 0.061, "S 3p": 0.017}}, "structure": {"cell": {"a": 4.518, "b": 14.787, "c": 22.697}, "sites": [["Ba", "4a", 0, 0, 0], ["Ba", "4c", 0, 0.1835, 0.25], ["Ba", "8f", 0, 0.2751, 0.5852], ["Ba", "8f", 0, 0.4499, 0.1678], ["P", "4c", 0, 0.842, 0.25], ["S", "8f", 0, 0.091, 0.1253], ["S", "8f", 0, 0.3615, 0.0424]], "relaxed_in": "r²SCAN+rVV10", "starting_structure": "a calculated one from the Alexandria database"}, "ground_state": {"method": "r²SCAN+rVV10", "program": "our DFT code", "energy_above_hull_meV_per_atom": 46, "magnetic_order": "ferromagnetic", "kind_of_order_is_decided_in_this_method": false}, "notes_on_the_results": {"notes": ["Within 1.5 eV of the Fermi level the density of states, per eV and atom and averaged over about 0.1 eV, is highest (0.94) at +1.20 eV. Unaveraged, it is under 0.002, as in a gap or a very light band, from about −1.32 to −0.32 eV.", "The remaining notes are on the crystal's structure and ground state.", "The magnetic order is undecided, since a rougher run with opposed spins, which are slight within the atomic spheres, ended near or below parallel spins and wasn't followed up.", "The ground state's Fermi level lies about 0.3 eV above a gap of about 1.0 eV, with 2 electrons between them for every 22 atoms."]}, "run_times": {"this_property": ["Our DFT code, r²SCAN+rVV10 single point with density of states, 2 runs (22 atoms, 192 k-points, 675-point k-mesh for the density of states, spin-polarised): 5.3 to 5.5 min each on 16 vCPUs (AMD EPYC).", "Of these, the runs added for the analysis of the shells (methods run: r²SCAN+rVV10) used 86 vCPU-minutes.", "Of these, the runs added for the analysis of the Fermi level (methods run: r²SCAN+rVV10) used 89 vCPU-minutes.", "A calculation may also rest on runs that weren't added for it."]}}